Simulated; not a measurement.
{"film": "amorphous Si₃N₄", "guest": "Zn", "method": "Plane-wave PAW DFT in our DFT code, at Γ, in fixed periodic cells with one added atom of the guest. Many starts were proposed by a learned potential, and r²SCAN found every structure here, with a cutoff of 330 eV, coarse grids and a held total spin. Energies are single points at those structures, with a free spin and the program's search for lower electronic states, in r²SCAN, r²SCAN+rVV10 and PBEsol at 570 eV, and in HSE06 and DD-PBE0 at 510 eV. (The cutoffs are smooth, and the program's warnings quote their upper ends, 10% higher.) Another method may prefer another site, spin or path than r²SCAN's. DD-PBE0 is PBE0 with 1/ε∞ of exact exchange, here 0.24. A full shell with a wide gap was tested for a magnetic state only in r²SCAN. There is no spin–orbit coupling, and no thermal or zero-point term. A cell's highest filled and lowest empty Kohn–Sham levels are given where they lie at the guest, shifted for its images, which can put them outside the gap.", "cells": "The film is modelled by 6 periodic cells, with no surface, which were chosen from 32 for a low energy, a wide gap and few dangling bonds. First learned NEP potentials quenched them from the melt at a median rate of about 20 K/ps and a chosen density, with springs against gas molecules, and the learned PET-MAD-S 1.6 annealed those. r²SCAN, in an earlier build of our DFT code, then aged each by keeping whichever of over 100 local disturbances lowered it, and r²SCAN+rVV10 relaxed it to zero stress. This record uses 4 of them.", "check_against_measurements": "We found no measured energy of solution or charge level to check these against. Ten ions' bonds in silica, two silicate glasses and As₂Se₃ were a mean of 3.7% from those in X-ray absorption, and mostly too long, which missed our mark of 3%. The measured ions have compensating charges nearby, which these lack, and six are in a glass of another composition.", "known_errors": "Cells scatter by a median 0.14 eV, and in 10 trials another seed's first search moved the stablest energy by a mean of 0.15 eV (each about 6% of a typical one), and at worst by 0.65 eV. In cells four times as large, 9 energies at charge +1 moved by a mean of 0.02 eV (about 1%), 16 at +2 by 0.10 eV (2%), and 10 at higher charges by 0.25 eV (5%), and at worst by 0.53 eV. About a tenth of charged sites have a potential that is centred away from the guest, and can be further off. VASP's r²SCAN, at the same structures, differed from 21 energies of solution by a mean of 0.04 eV (1.5%). A search twice as hard found a site over 0.1 eV lower for 16 of 81 charges, and ended that much higher for 3. Real films have rarer and deeper sites, and other defects, than a few small cells do, and their density may differ.", "film_alone": {"atoms_in_a_cell": {"N": 64, "Si": 48}, "density_g_per_cm3": 3.08, "r²SCAN_permittivity_at_Γ_as_a_median_of_three_cells": {"static": 8.44, "optical": 4.11}, "gap_at_Γ_eV": {"r²SCAN": 3.44, "r²SCAN+rVV10": 3.4, "PBEsol": 2.91, "HSE06": 4.31, "DD-PBE0": 4.98}, "flaws_summed_over_these_cells": {"N with 4 bonds": 14, "N with 2 bonds": 8, "Si with 5 bonds": 6}}, "definitions": "An energy of solution is that of moving one atom from its own crystal (hcp Zn, relaxed in each semilocal method on a dense mesh), or from the vacuum, to the lowest site found in a cell. Any electrons go to or from the middle of that method's gap. A real contact sets another Fermi level, and each eV higher adds the charge × 1 eV, so a negative energy needn't mean that the metal dissolves. A charge is the whole cell's, and needn't be the guest's oxidation state. Its images are corrected by Kumagai and Oba's scheme. Charges from 0 to +2 were tried. A learned potential relaxed over 100 starts in a cell, in its voids and its bonds, and at each charge r²SCAN relaxed the lowest few and some others. In cell 2 r²SCAN also started from low sites found there for Fe. The guest replaces no atom, so a slow reaction with the film could end lower. A charge has values only if r²SCAN leaves no loose electron, hole or spin in the film in at least half of the cells, though the film's own bonds may take up or give a pair of electrons. A level under 0 or over the gap lies in a band. Two of the film's atoms count as bonded up to 0.33 Å over their covalent radii's sum, unless both are Si, Ge, B or P and they share two or more N, O or C neighbours. A bond is listed as broken or made only if their distance also changes by over 0.5 Å, and a metal's contacts with metals, Si or Ge aren't listed.", "stablest_charge_at_mid-gap": {"r²SCAN": "0", "r²SCAN+rVV10": "0", "PBEsol": "0", "HSE06": "0", "DD-PBE0": "0"}, "its_mean_energy_of_solution_eV": {"from_its_crystal": {"r²SCAN": 0.69, "r²SCAN+rVV10": 0.56, "PBEsol": 0.64}, "from_the_free_atom": {"r²SCAN": -0.79, "r²SCAN+rVV10": -1.13, "PBEsol": -0.94, "HSE06": -0.45, "DD-PBE0": -0.45}}, "mean_charge_levels_over_the_valence_edge_eV": {"r²SCAN": {"+2/0": 1.46}, "r²SCAN+rVV10": {"+2/0": 1.45}, "PBEsol": {"+2/0": 1.31}, "HSE06": {"+2/0": 2.12}, "DD-PBE0": {"+2/0": 2.45}}, "methods_agree_on": {"the_stablest_charge": true, "the_sign_from_its_crystal": true, "the_sign_from_the_free_atom": true}, "by_charge": {"0": {"mean_from_its_crystal_eV": {"r²SCAN": 0.69, "r²SCAN+rVV10": 0.56, "PBEsol": 0.64}, "mean_from_the_free_atom_eV": {"r²SCAN": -0.79, "r²SCAN+rVV10": -1.13, "PBEsol": -0.94, "HSE06": -0.45, "DD-PBE0": -0.45}, "r²SCAN_lowest_sites": {"cell 1": {"from_its_crystal_eV": 0.54, "film's_bonds_changed": {"broken": {"Si–N": 1}}, "neighbours_Å": "N 2.17, N 2.35, Si 2.35, N 2.45", "guest's_Bader_charge_e": 0.73, "cell's_moment_μB": 0, "lowest_empty_level": {"over_the_film's_valence_edge_eV": 3.44, "share_on_the_guest": 0.28}, "atoms_within_3.6_Å_of_the_guest_xyz": "N 1.28 1.34 -1.12; N 0.28 1.91 1.34; Si -2.24 0.73 -0.02; N 1.87 -1.55 0.37; N 0.57 -0.50 2.65; N -1.79 1.86 -1.25; Si 1.02 2.74 -0.02; Si 1.02 -2.00 1.90; Si 1.33 1.04 2.49; N -0.47 -2.71 1.44; Si 0.93 0.96 -2.84; N -0.67 0.39 -3.14; Si -1.29 2.21 2.20; N -1.93 -2.54 -1.15; Si -0.78 -3.42 -0.11; N 2.87 0.57 1.93; N -2.67 1.99 1.21; Si 3.01 0.97 -1.63; Si 3.39 -0.74 0.84"}, "cell 2": {"from_its_crystal_eV": 1.24, "film's_bonds_changed": {"broken": {"Si–N": 2}, "made": {"Si–Si": 1}}, "neighbours_Å": "N 1.85, N 1.87, N 2.08, N 2.39", "guest's_Bader_charge_e": 1.17, "cell's_moment_μB": 0, "highest_filled_level": {"over_the_film's_valence_edge_eV": 0.54, "share_on_the_guest": 0.04}, "atoms_within_3.6_Å_of_the_guest_xyz": "N -1.55 -0.78 0.65; N 1.58 0.69 -0.72; N -1.19 0.61 -1.59; N 1.28 0.16 2.02; N 0.09 -2.57 -0.60; Si 1.36 2.27 -0.24; Si -1.63 -2.08 -0.40; N -0.24 2.94 -0.42; Si -2.53 -0.02 1.72; Si -1.23 -0.53 -2.75; Si -1.46 2.25 -1.48; Si 1.17 -2.15 -1.96; Si 3.03 -0.12 -0.96; Si 2.60 -0.94 1.71; Si 0.09 0.07 3.28; N 0.31 -1.21 -3.10; N 2.34 -2.48 0.96; N -2.20 -1.84 -2.10; N -1.60 0.01 3.19; Si 0.88 -3.39 0.80"}, "cell 3": {"from_its_crystal_eV": 0.91, "film's_bonds_changed": "none", "neighbours_Å": "N 1.89, Si 2.35", "guest's_Bader_charge_e": 0.53, "cell's_moment_μB": 0, "atoms_within_3.6_Å_of_the_guest_xyz": "N 0.44 -1.20 1.39; Si -0.43 0.93 -2.11; N 2.18 1.44 0.23; N 0.42 -1.95 -1.99; Si -0.90 -1.40 2.35; N 1.00 1.84 -1.98; N -1.82 -0.27 -2.24; Si 2.42 1.11 -1.45; Si 1.19 2.69 0.94; N -1.80 0.06 2.57; N 0.76 1.93 2.48; Si 1.70 -2.30 1.68; Si -1.18 -1.81 -2.52; N 2.68 -0.54 -2.03; N -3.27 -1.01 -0.03; N 2.34 -2.53 0.05; Si 1.37 -0.99 -3.08; N -0.18 3.54 0.24; Si -0.88 1.55 3.09"}, "cell 4": {"from_its_crystal_eV": 0.07, "film's_bonds_changed": {"broken": {"Si–N": 3}, "made": {"Si–N": 2}}, "neighbours_Å": "N 1.89, N 1.95, N 1.97", "guest's_Bader_charge_e": 1.17, "cell's_moment_μB": 0, "atoms_within_3.6_Å_of_the_guest_xyz": "N 1.02 -1.58 0.15; N -1.65 -0.55 0.88; N 0.37 1.79 -0.75; N 0.27 0.07 -2.78; Si -1.31 2.24 -1.16; Si -1.43 -0.16 2.51; N 0.23 0.05 2.89; Si -2.36 -1.71 -0.14; Si 0.49 -2.76 -0.90; Si 1.23 1.39 -2.32; Si 2.11 -1.65 1.35; N -1.20 -2.53 -1.19; Si 1.04 2.89 0.54; N -2.21 1.11 -2.02; N 1.84 2.04 1.81; N -2.03 2.58 0.31; N 3.29 -0.38 1.32"}}}, "+2": {"mean_from_its_crystal_eV": {"r²SCAN": 1.21, "r²SCAN+rVV10": 1.05, "PBEsol": 0.94}, "mean_from_the_free_atom_eV": {"r²SCAN": -0.27, "r²SCAN+rVV10": -0.63, "PBEsol": -0.64, "HSE06": -0.38, "DD-PBE0": -0.37}, "r²SCAN_lowest_sites": {"cell 1": {"from_its_crystal_eV": 2.15, "charge_correction_in_that_eV": 0.8, "film's_bonds_changed": "none", "neighbours_Å": "N 2.02, N 2.05, N 2.08, N 2.31", "guest's_Bader_charge_e": 1.2, "cell's_moment_μB": 0, "atoms_within_3.6_Å_of_the_guest_xyz": "N 0.28 0.26 1.99; N 1.38 -0.36 -1.46; N -1.38 0.91 -1.25; N -0.84 -1.88 -1.04; Si -2.19 -0.72 -1.55; Si 0.83 -1.99 -1.84; Si 1.88 1.20 1.89; N 2.60 1.42 0.32; N -1.90 1.83 1.40; Si -2.64 1.39 -0.11; Si 3.02 0.18 -0.83; Si -1.23 1.00 2.73; Si 0.58 -1.22 2.98; Si -0.85 2.22 -2.39; N 1.25 -2.50 1.97; N -3.43 -0.17 -0.36; Si 1.68 0.64 -2.97"}, "cell 2": {"from_its_crystal_eV": 0.44, "charge_correction_in_that_eV": 0.44, "film's_bonds_changed": {"broken": {"Si–N": 3}, "made": {"Si–N": 3}}, "neighbours_Å": "N 1.91, N 1.92, N 2.06", "guest's_Bader_charge_e": 1.18, "cell's_moment_μB": 0, "atoms_within_3.6_Å_of_the_guest_xyz": "N -0.78 -0.91 1.48; N -0.45 0.45 -1.81; N 2.05 0.11 0.20; N 0.45 2.47 0.89; N -1.89 -1.77 -1.15; Si 2.05 1.77 0.88; Si -1.89 -0.33 -2.18; Si 0.51 1.68 -2.37; N 0.30 -3.03 -0.03; Si -0.88 -2.67 1.20; Si -0.49 -2.76 -1.54; Si -2.15 -0.31 2.37; Si 2.99 0.15 -1.32; Si 2.69 -1.20 1.48; Si -0.66 2.35 2.25; N -2.04 1.38 2.32; N 1.68 -0.87 2.81; Si -0.01 -1.32 3.16; N 2.15 1.06 -2.48"}, "cell 3": {"from_its_crystal_eV": 1.52, "charge_correction_in_that_eV": 0.81, "film's_bonds_changed": "none", "neighbours_Å": "N 1.78, N 1.88, N 2.20", "guest's_Bader_charge_e": 1.12, "cell's_moment_μB": 0, "atoms_within_3.6_Å_of_the_guest_xyz": "N -0.69 -1.59 0.40; N 1.17 1.29 -0.71; N -0.33 1.64 1.43; Si 0.11 2.61 -0.02; Si 0.63 -2.64 0.75; Si 1.39 0.80 -2.39; N 2.44 0.55 1.53; Si -2.04 -1.64 1.39; Si 1.20 1.30 2.44; Si 2.87 1.04 -0.08; N -0.17 1.46 -2.79; N 1.27 -2.78 -0.90; Si -2.02 1.32 2.09; N 1.52 -1.97 2.12; N -2.91 -0.15 1.56; N 3.19 -0.36 -1.08; Si 2.43 -1.77 -1.75; N 1.61 -0.81 -3.01; N 0.49 0.17 3.49"}, "cell 4": {"from_its_crystal_eV": 0.72, "charge_correction_in_that_eV": 0.77, "film's_bonds_changed": "none", "neighbours_Å": "N 1.95, N 2.04, N 2.22, N 2.34", "guest's_Bader_charge_e": 1.17, "cell's_moment_μB": 0, "atoms_within_3.6_Å_of_the_guest_xyz": "N 1.21 1.05 1.11; N -1.86 0.10 -0.82; N 0.12 -2.06 0.82; N 1.54 0.89 -1.52; Si 2.05 1.79 -0.11; N 1.13 -1.76 -2.08; Si 0.83 0.96 2.73; Si 0.77 -2.83 -0.68; N 0.32 -0.59 3.05; Si -2.96 0.93 0.44; Si -2.16 -1.59 -1.63; Si 2.34 -0.51 -2.07; Si -1.91 1.38 -2.16; Si 1.10 -1.92 2.31; Si -1.52 -2.55 1.53; N -2.57 0.53 2.10; N -1.17 -2.98 -1.29; N -0.51 2.28 -2.62; N -2.34 2.49 0.84; Si 1.19 2.44 -2.26"}}}}, "charges_with_no_value": {"+1": "In r²SCAN much of the spin lies in the film, away from the guest, in most or all of the cells."}, "doubts": ["Some of these results are doubtful; see the notes after them."], "notes_on_the_results": {"doubts": ["No lower charge than the stablest was tried.", "At charge 0 in cell 1, the guest binds to or undoes a flaw of the cell's own (N with 4 bonds), which may hold some of the charge, and may be rarer in a real film.", "At charge 0 in cell 2, the guest binds to or undoes a flaw of the cell's own (N with 2 bonds), which may hold some of the charge, and may be rarer in a real film.", "At charge 0 in cell 3, the guest binds to or undoes a flaw of the cell's own (N with 2 bonds), which may hold some of the charge, and may be rarer in a real film.", "At charge 0 in cell 4, the guest binds to or undoes a flaw of the cell's own (N with 2 bonds, N with 4 bonds), which may hold some of the charge, and may be rarer in a real film.", "At charge +2 in cell 2, the guest binds to or undoes a flaw of the cell's own (N with 2 bonds, N with 4 bonds), which may hold some of the charge, and may be rarer in a real film.", "At charge +2 in cell 3, the guest binds to or undoes a flaw of the cell's own (N with 2 bonds), which may hold some of the charge, and may be rarer in a real film.", "At charge +2 in cell 4, the guest binds to or undoes a flaw of the cell's own (N with 2 bonds), which may hold some of the charge, and may be rarer in a real film."]}, "run_times": ["the guest's starting places, by geometry alone, 4 runs: 8 s each on 4 vCPUs (AMD EPYC).", "relaxations with a learned potential, and not DFT, 24 runs (113 atoms): 5 to 27 s each on one shared H100.", "relaxations at each charge, in r²SCAN at the searches' cutoff, in our DFT code, 4 runs (113 atoms): 481 to 885 s each on 8 vCPUs (AMD EPYC).", "single points in r²SCAN, then r²SCAN+rVV10, then PBEsol, with the search for lower states, in our DFT code, 12 runs (112 to 113 atoms): 41 to 187 s each on 8 vCPUs (AMD EPYC, AMD EPYC 9755, Intel Xeon).", "single points in HSE06, then DD-PBE0, with the search for lower states, in our DFT code, 9 runs (112 to 113 atoms): 11 to 22 s each on one H200.", "relaxations of the film with the guest taken out, in r²SCAN at the searches' cutoff, in our DFT code, 5 runs (112 atoms): 97 to 169 s each on 4 vCPUs (AMD EPYC, AMD EPYC 9755, Intel Xeon).", "single points in HSE06, then DD-PBE0, with the search for lower states, in our DFT code, 2 runs (113 atoms): 13 s each on one H100.", "relaxations at each charge, in r²SCAN at the searches' cutoff, in our DFT code, 3 runs (113 atoms): 44 to 118 s each on 4 vCPUs (AMD EPYC, AMD EPYC 9755).", "single points in r²SCAN, with the search for lower states, in our DFT code, 2 runs (112 atoms): 25 to 39 s each on 8 vCPUs (AMD EPYC, AMD EPYC 9755).", "single points in HSE06, then DD-PBE0, with the search for lower states, in our DFT code (113 atoms): 152 s on 16 vCPUs (AMD EPYC 9755).", "the free atom in r²SCAN, in our DFT code (1 atoms): 19 s on 8 vCPUs (AMD EPYC).", "the free atom in r²SCAN+rVV10, in our DFT code (1 atoms): 18 s on 8 vCPUs (AMD EPYC).", "the free atom in PBEsol, in our DFT code (1 atoms): 8 s on 8 vCPUs (AMD EPYC).", "the free atom in HSE06, in our DFT code (1 atoms): 29 s on 8 vCPUs (AMD EPYC).", "the free atom in DD-PBE0, in our DFT code (1 atoms): 28 s on 8 vCPUs (AMD EPYC).", "the guest's own crystal, relaxed in r²SCAN, in our DFT code (2 atoms): 11 s on 8 vCPUs (AMD EPYC).", "the guest's own crystal, relaxed in r²SCAN+rVV10, in our DFT code (2 atoms): 12 s on 8 vCPUs (AMD EPYC).", "the guest's own crystal, relaxed in PBEsol, in our DFT code (2 atoms): 8 s on 8 vCPUs (AMD EPYC)."]}